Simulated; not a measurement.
{"series": "dissociative adsorption, as the face changes (reaction: AsH₂C(CH₃)₃(g) → AsHC(CH₃)₃* + H*; crystal: Ge; cover of the other sites: H)", "what_changes": "the face", "about": "These values are gathered from the members' own records, and the series may have further members that aren't given here. A pair of members is compared in the methods that have both. The methods disagree on it if two put it in opposite orders, each by more than any stated margin, and it's otherwise too close to tell if one is within that margin. Signs are counted likewise. A percentage is null where the mean size is within the margin. Agreement between methods doesn't show that they're right.", "quantities": [{"quantity": "the barrier from the lowest earlier minimum on the surface to the saddle, in eV", "methods_and_checks": ["Plane-wave PAW DFT on slabs in the DFT code, with no zero-point terms. A learned potential proposed the structures, r²SCAN+rVV10 converged them, and any other method is a single point on those. This sort of step missed our check against measurements. Against 3 measured activation energies of hydrides' and HCl's sticking on Si(001) and Ge(001), with zero-point terms added and the lowest of our mechanisms for each, r²SCAN+rVV10 was off by 0.33 eV on average (98% of their mean size), and too low in each. On the same structures the error was 0.26 eV (77%) in HSE06-D3(BJ), 0.21 eV (62%) in rev-vdW-DF2, 0.19 eV (57%) in RPBE. An apparent activation energy of sticking is only a rough measure of the saddle's energy from the gas. RPBE has no dispersion term, so can put a state that dispersion binds, as it does a large adsorbed molecule, far too high. The methods' agreement is therefore also counted without it. A value “on a cluster” is a hybrid's on the slab, corrected to the named method on a cluster that is cut from it, and so isn't independent of that hybrid's."], "members": [{"member": "(001)-2×1, at the two atoms of one dimer (bare Ge and bare Ge)", "r²SCAN+rVV10": 0.61, "HSE06-D3(BJ)": 0.69, "rev-vdW-DF2": 0.62, "RPBE": 0.53, "ωB97M-V on a cluster": 0.96}, {"member": "(110), at two bonded surface atoms (bare Ge and bare Ge)", "r²SCAN+rVV10": 0.71, "HSE06-D3(BJ)": 0.84, "rev-vdW-DF2": 0.73, "RPBE": 0.67, "ωB97M-V on a cluster": 1.11}], "agreement": {"margin": 0.03, "all methods but RPBE and ωB97M-V on a cluster": {"on_each_member's_sign": {"agree": 2, "disagree": 0}, "on_each_pair's_order": {"agree": 1, "disagree": 0}}, "all methods": {"on_each_member's_sign": {"agree": 2, "disagree": 0}, "on_each_pair's_order": {"agree": 1, "disagree": 0}}, "HSE06-D3(BJ) against r²SCAN+rVV10": {"on_each_member's_sign": {"agree": 2, "disagree": 0}, "on_each_pair's_order": {"agree": 1, "disagree": 0}, "mean_difference": 0.105, "mean_absolute_difference_as_percent_of_the_mean_size": 15.9, "mean_absolute_difference_in_changes_between_members_as_percent_of_their_mean_size": 50.0}, "rev-vdW-DF2 against r²SCAN+rVV10": {"on_each_member's_sign": {"agree": 2, "disagree": 0}, "on_each_pair's_order": {"agree": 1, "disagree": 0}, "mean_difference": 0.015, "mean_absolute_difference_as_percent_of_the_mean_size": 2.3, "mean_absolute_difference_in_changes_between_members_as_percent_of_their_mean_size": 10.0}, "RPBE against r²SCAN+rVV10": {"on_each_member's_sign": {"agree": 2, "disagree": 0}, "on_each_pair's_order": {"agree": 1, "disagree": 0}, "mean_difference": -0.06, "mean_absolute_difference_as_percent_of_the_mean_size": 9.1, "mean_absolute_difference_in_changes_between_members_as_percent_of_their_mean_size": 40.0}, "ωB97M-V on a cluster against r²SCAN+rVV10": {"on_each_member's_sign": {"agree": 2, "disagree": 0}, "on_each_pair's_order": {"agree": 1, "disagree": 0}, "mean_difference": 0.375, "mean_absolute_difference_as_percent_of_the_mean_size": 56.8, "mean_absolute_difference_in_changes_between_members_as_percent_of_their_mean_size": 50.0}}}, {"quantity": "the largest rise on the whole way from the reactants to the products, any desorption included, in eV", "methods_and_checks": ["Plane-wave PAW DFT on slabs in the DFT code, with no zero-point terms. A learned potential proposed the structures, r²SCAN+rVV10 converged them, and any other method is a single point on those. This sort of step missed our check against measurements. Against 3 measured activation energies of hydrides' and HCl's sticking on Si(001) and Ge(001), with zero-point terms added and the lowest of our mechanisms for each, r²SCAN+rVV10 was off by 0.33 eV on average (98% of their mean size), and too low in each. On the same structures the error was 0.26 eV (77%) in HSE06-D3(BJ), 0.21 eV (62%) in rev-vdW-DF2, 0.19 eV (57%) in RPBE. An apparent activation energy of sticking is only a rough measure of the saddle's energy from the gas. RPBE has no dispersion term, so can put a state that dispersion binds, as it does a large adsorbed molecule, far too high. The methods' agreement is therefore also counted without it. A value “on a cluster” is a hybrid's on the slab, corrected to the named method on a cluster that is cut from it, and so isn't independent of that hybrid's."], "members": [{"member": "(001)-2×1, at the two atoms of one dimer (bare Ge and bare Ge)", "r²SCAN+rVV10": 0.61, "HSE06-D3(BJ)": 0.69, "rev-vdW-DF2": 0.62, "RPBE": 0.53, "ωB97M-V on a cluster": 0.96}, {"member": "(110), at two bonded surface atoms (bare Ge and bare Ge)", "r²SCAN+rVV10": 0.71, "HSE06-D3(BJ)": 0.84, "rev-vdW-DF2": 0.73, "RPBE": 0.67, "ωB97M-V on a cluster": 1.11}], "agreement": {"margin": 0.03, "all methods but RPBE and ωB97M-V on a cluster": {"on_each_member's_sign": {"agree": 2, "disagree": 0}, "on_each_pair's_order": {"agree": 1, "disagree": 0}}, "all methods": {"on_each_member's_sign": {"agree": 2, "disagree": 0}, "on_each_pair's_order": {"agree": 1, "disagree": 0}}, "HSE06-D3(BJ) against r²SCAN+rVV10": {"on_each_member's_sign": {"agree": 2, "disagree": 0}, "on_each_pair's_order": {"agree": 1, "disagree": 0}, "mean_difference": 0.105, "mean_absolute_difference_as_percent_of_the_mean_size": 15.9, "mean_absolute_difference_in_changes_between_members_as_percent_of_their_mean_size": 50.0}, "rev-vdW-DF2 against r²SCAN+rVV10": {"on_each_member's_sign": {"agree": 2, "disagree": 0}, "on_each_pair's_order": {"agree": 1, "disagree": 0}, "mean_difference": 0.015, "mean_absolute_difference_as_percent_of_the_mean_size": 2.3, "mean_absolute_difference_in_changes_between_members_as_percent_of_their_mean_size": 10.0}, "RPBE against r²SCAN+rVV10": {"on_each_member's_sign": {"agree": 2, "disagree": 0}, "on_each_pair's_order": {"agree": 1, "disagree": 0}, "mean_difference": -0.06, "mean_absolute_difference_as_percent_of_the_mean_size": 9.1, "mean_absolute_difference_in_changes_between_members_as_percent_of_their_mean_size": 40.0}, "ωB97M-V on a cluster against r²SCAN+rVV10": {"on_each_member's_sign": {"agree": 2, "disagree": 0}, "on_each_pair's_order": {"agree": 1, "disagree": 0}, "mean_difference": 0.375, "mean_absolute_difference_as_percent_of_the_mean_size": 56.8, "mean_absolute_difference_in_changes_between_members_as_percent_of_their_mean_size": 50.0}}}, {"quantity": "the saddle's energy from the gas, in eV", "methods_and_checks": ["Plane-wave PAW DFT on slabs in the DFT code, with no zero-point terms. A learned potential proposed the structures, r²SCAN+rVV10 converged them, and any other method is a single point on those. This sort of step missed our check against measurements. Against 3 measured activation energies of hydrides' and HCl's sticking on Si(001) and Ge(001), with zero-point terms added and the lowest of our mechanisms for each, r²SCAN+rVV10 was off by 0.33 eV on average (98% of their mean size), and too low in each. On the same structures the error was 0.26 eV (77%) in HSE06-D3(BJ), 0.21 eV (62%) in rev-vdW-DF2, 0.19 eV (57%) in RPBE. An apparent activation energy of sticking is only a rough measure of the saddle's energy from the gas. RPBE has no dispersion term, so can put a state that dispersion binds, as it does a large adsorbed molecule, far too high. The methods' agreement is therefore also counted without it. A value “on a cluster” is a hybrid's on the slab, corrected to the named method on a cluster that is cut from it, and so isn't independent of that hybrid's."], "members": [{"member": "(001)-2×1, at the two atoms of one dimer (bare Ge and bare Ge)", "r²SCAN+rVV10": -0.6, "HSE06-D3(BJ)": -0.72, "rev-vdW-DF2": -0.38, "RPBE": 0.33, "ωB97M-V on a cluster": -0.33}, {"member": "(110), at two bonded surface atoms (bare Ge and bare Ge)", "r²SCAN+rVV10": -0.38, "HSE06-D3(BJ)": -0.47, "rev-vdW-DF2": -0.12, "RPBE": 0.64, "ωB97M-V on a cluster": -0.08}], "agreement": {"margin": 0.03, "all methods but RPBE and ωB97M-V on a cluster": {"on_each_member's_sign": {"agree": 2, "disagree": 0}, "on_each_pair's_order": {"agree": 1, "disagree": 0}}, "all methods": {"on_each_member's_sign": {"agree": 0, "disagree": 2}, "on_each_pair's_order": {"agree": 1, "disagree": 0}}, "HSE06-D3(BJ) against r²SCAN+rVV10": {"on_each_member's_sign": {"agree": 2, "disagree": 0}, "on_each_pair's_order": {"agree": 1, "disagree": 0}, "mean_difference": -0.105, "mean_absolute_difference_as_percent_of_the_mean_size": 21.4, "mean_absolute_difference_in_changes_between_members_as_percent_of_their_mean_size": 13.6}, "rev-vdW-DF2 against r²SCAN+rVV10": {"on_each_member's_sign": {"agree": 2, "disagree": 0}, "on_each_pair's_order": {"agree": 1, "disagree": 0}, "mean_difference": 0.24, "mean_absolute_difference_as_percent_of_the_mean_size": 49.0, "mean_absolute_difference_in_changes_between_members_as_percent_of_their_mean_size": 18.2}, "RPBE against r²SCAN+rVV10": {"on_each_member's_sign": {"agree": 0, "disagree": 2}, "on_each_pair's_order": {"agree": 1, "disagree": 0}, "mean_difference": 0.975, "mean_absolute_difference_as_percent_of_the_mean_size": 199.0, "mean_absolute_difference_in_changes_between_members_as_percent_of_their_mean_size": 40.9}, "ωB97M-V on a cluster against r²SCAN+rVV10": {"on_each_member's_sign": {"agree": 2, "disagree": 0}, "on_each_pair's_order": {"agree": 1, "disagree": 0}, "mean_difference": 0.285, "mean_absolute_difference_as_percent_of_the_mean_size": 58.2, "mean_absolute_difference_in_changes_between_members_as_percent_of_their_mean_size": 13.6}}}, {"quantity": "the adsorption energy, in eV", "methods_and_checks": ["Plane-wave PAW DFT on slabs in the DFT code, with no zero-point terms. A learned potential proposed the structures, r²SCAN+rVV10 converged them, and any other method is a single point on those. This sort of step missed our check against measurements. Against 3 measured activation energies of hydrides' and HCl's sticking on Si(001) and Ge(001), with zero-point terms added and the lowest of our mechanisms for each, r²SCAN+rVV10 was off by 0.33 eV on average (98% of their mean size), and too low in each. On the same structures the error was 0.26 eV (77%) in HSE06-D3(BJ), 0.21 eV (62%) in rev-vdW-DF2, 0.19 eV (57%) in RPBE. An apparent activation energy of sticking is only a rough measure of the saddle's energy from the gas. RPBE has no dispersion term, so can put a state that dispersion binds, as it does a large adsorbed molecule, far too high. The methods' agreement is therefore also counted without it. A value “on a cluster” is a hybrid's on the slab, corrected to the named method on a cluster that is cut from it, and so isn't independent of that hybrid's."], "members": [{"member": "(001)-2×1, at the two atoms of one dimer (bare Ge and bare Ge)", "r²SCAN+rVV10": -1.21, "HSE06-D3(BJ)": -1.41, "rev-vdW-DF2": -1.0, "RPBE": -0.2, "ωB97M-V on a cluster": -1.29}, {"member": "(110), at two bonded surface atoms (bare Ge and bare Ge)", "r²SCAN+rVV10": -1.09, "HSE06-D3(BJ)": -1.32, "rev-vdW-DF2": -0.85, "RPBE": -0.04, "ωB97M-V on a cluster": -1.19}], "agreement": {"margin": 0.03, "all methods but RPBE and ωB97M-V on a cluster": {"on_each_member's_sign": {"agree": 2, "disagree": 0}, "on_each_pair's_order": {"agree": 1, "disagree": 0}}, "all methods": {"on_each_member's_sign": {"agree": 2, "disagree": 0}, "on_each_pair's_order": {"agree": 1, "disagree": 0}}, "HSE06-D3(BJ) against r²SCAN+rVV10": {"on_each_member's_sign": {"agree": 2, "disagree": 0}, "on_each_pair's_order": {"agree": 1, "disagree": 0}, "mean_difference": -0.215, "mean_absolute_difference_as_percent_of_the_mean_size": 18.7, "mean_absolute_difference_in_changes_between_members_as_percent_of_their_mean_size": 25.0}, "rev-vdW-DF2 against r²SCAN+rVV10": {"on_each_member's_sign": {"agree": 2, "disagree": 0}, "on_each_pair's_order": {"agree": 1, "disagree": 0}, "mean_difference": 0.225, "mean_absolute_difference_as_percent_of_the_mean_size": 19.6, "mean_absolute_difference_in_changes_between_members_as_percent_of_their_mean_size": 25.0}, "RPBE against r²SCAN+rVV10": {"on_each_member's_sign": {"agree": 2, "disagree": 0}, "on_each_pair's_order": {"agree": 1, "disagree": 0}, "mean_difference": 1.03, "mean_absolute_difference_as_percent_of_the_mean_size": 89.6, "mean_absolute_difference_in_changes_between_members_as_percent_of_their_mean_size": 33.3}, "ωB97M-V on a cluster against r²SCAN+rVV10": {"on_each_member's_sign": {"agree": 2, "disagree": 0}, "on_each_pair's_order": {"agree": 1, "disagree": 0}, "mean_difference": -0.09, "mean_absolute_difference_as_percent_of_the_mean_size": 7.8, "mean_absolute_difference_in_changes_between_members_as_percent_of_their_mean_size": 16.7}}}, {"quantity": "the reaction energy, in eV", "methods_and_checks": ["Plane-wave PAW DFT on slabs in the DFT code, with no zero-point terms. A learned potential proposed the structures, r²SCAN+rVV10 converged them, and any other method is a single point on those. This sort of step missed our check against measurements. Against 3 measured activation energies of hydrides' and HCl's sticking on Si(001) and Ge(001), with zero-point terms added and the lowest of our mechanisms for each, r²SCAN+rVV10 was off by 0.33 eV on average (98% of their mean size), and too low in each. On the same structures the error was 0.26 eV (77%) in HSE06-D3(BJ), 0.21 eV (62%) in rev-vdW-DF2, 0.19 eV (57%) in RPBE. An apparent activation energy of sticking is only a rough measure of the saddle's energy from the gas. RPBE has no dispersion term, so can put a state that dispersion binds, as it does a large adsorbed molecule, far too high. The methods' agreement is therefore also counted without it. A value “on a cluster” is a hybrid's on the slab, corrected to the named method on a cluster that is cut from it, and so isn't independent of that hybrid's."], "members": [{"member": "(001)-2×1, at the two atoms of one dimer (bare Ge and bare Ge)", "r²SCAN+rVV10": -2.09, "HSE06-D3(BJ)": -2.23, "rev-vdW-DF2": -1.68, "RPBE": -0.84, "ωB97M-V on a cluster": -2.2}, {"member": "(110), at two bonded surface atoms (bare Ge and bare Ge)", "r²SCAN+rVV10": -2.0, "HSE06-D3(BJ)": -2.18, "rev-vdW-DF2": -1.58, "RPBE": -0.78}], "agreement": {"margin": 0.03, "all methods but RPBE and ωB97M-V on a cluster": {"on_each_member's_sign": {"agree": 2, "disagree": 0}, "on_each_pair's_order": {"agree": 1, "disagree": 0}}, "all methods": {"on_each_member's_sign": {"agree": 2, "disagree": 0}, "on_each_pair's_order": {"agree": 1, "disagree": 0}}, "HSE06-D3(BJ) against r²SCAN+rVV10": {"on_each_member's_sign": {"agree": 2, "disagree": 0}, "on_each_pair's_order": {"agree": 1, "disagree": 0}, "mean_difference": -0.16, "mean_absolute_difference_as_percent_of_the_mean_size": 7.8, "mean_absolute_difference_in_changes_between_members_as_percent_of_their_mean_size": 44.4}, "rev-vdW-DF2 against r²SCAN+rVV10": {"on_each_member's_sign": {"agree": 2, "disagree": 0}, "on_each_pair's_order": {"agree": 1, "disagree": 0}, "mean_difference": 0.415, "mean_absolute_difference_as_percent_of_the_mean_size": 20.3, "mean_absolute_difference_in_changes_between_members_as_percent_of_their_mean_size": 11.1}, "RPBE against r²SCAN+rVV10": {"on_each_member's_sign": {"agree": 2, "disagree": 0}, "on_each_pair's_order": {"agree": 1, "disagree": 0}, "mean_difference": 1.23, "mean_absolute_difference_as_percent_of_the_mean_size": 60.4, "mean_absolute_difference_in_changes_between_members_as_percent_of_their_mean_size": 33.3}}}]}